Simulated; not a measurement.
{"compound": "Zr(C5H4Me)2Cl2", "formula": "C12H14Cl2Zr", "g_per_mol": 320.4, "ligands_with_charges_guessed_from_their_bond_lengths": {"C5H4Me": "Cc1cc[cH-]c1, bound by 5 C in the start", "Cl": "[Cl-], bound by 1 Cl in the start"}, "crystal": "This packing is hypothetical. The start is the measured structure of Hf(C5H4Me)2Cl2 (at 120 K, Wisniewska et al., 2007, doi:10.1107/S1600536807029868; COD 2214811), with its Hf replaced by Zr. A real crystal of the compound, if there is one, may pack or join in another way, which would probably make it less volatile. As it's used here, it's in Pnma and is made of molecules, with 4 C12H14Cl2Zr in a primitive cell.", "method": "Plane-wave PAW DFT in VASP 6.6.1, at 520 eV, without spin–orbit coupling. rev-vdW-DF2 relaxed the crystal, with its cell and in its starting symmetry unless a mode at Γ proved clearly unstable, and the free molecule. r²SCAN-D4, r²SCAN+rVV10 and, in all but the dearest crystals, PBE0-D4 are single points on those structures. The compound is taken to stay this crystal and to evaporate whole: melting, other crystal forms, the loss of a ligand and decomposition weren't calculated, so a value doesn't show that it can be sublimed. Each molecule is in a cube that keeps it over 9 Å from its images, with a dipole correction. The crystal's k-mesh is 3×2×1 for its energies, in a primitive cell of 6.5×12.2×15.3 Å, and repeats over at least 10.5 Å for its relaxation. PBE0's exact exchange is cut off at 7 Å in both phases. No larger or smaller molecule was tried in the vapour. Every method shares rev-vdW-DF2's harmonic vibrations. The crystal has no thermal expansion or disorder, which overstates the entropy of sublimation and the pressure. The gas is ideal, with one conformer and any mirror image. Above its melting point the real pressure is the liquid's, which is lower. The vibrations come from finite differences, of 0.015 Å in the gas and 0.015 Å in the crystal, in a cell of 232 atoms at one k-point, with Phonopy and no dipole–dipole correction. Imaginary modes count as real, and none as under 8 cm⁻¹. By our own approximation, each group that can turn has a weak further spring, so that its entropy tends to a free rotor's and doesn't grow without limit.", "known_errors": ["In a check against measurements, rev-vdW-DF2 met our marks for enthalpies and temperatures, but missed our mark for changes between like compounds. They're mostly halides, carbonyls, cyclopentadienyls and β-diketonates, with no amide or alkoxide. Some vibrations, single points and gases' shapes were redone after its first scores.", "On 69 measured crystals the enthalpy's mean error was 13% in rev-vdW-DF2, 13% in r²SCAN-D4, 19% in r²SCAN+rVV10 and 11% in PBE0-D4, with biases of +8%, +3%, +17% and +3%. Part of that is the measurements', as two of one compound differ by 13% on average, in the 39 that have several. In rev-vdW-DF2 the change between 92 like pairs was off by 14 kJ/mol (81% of its mean size), with the right sign in 40 of the 53 changes of 10 kJ/mol or more.", "On 29, the kelvins at which a measured pressure is reached were off by 8%, 12%, 8% and 12%, in that order of methods, and the pressures by a mean 1.0, 1.6, 1.0 and 1.7 powers of ten. For the 16 metal-organics, hypothetical packings included, log10 of the calculated pressure over the measured one averaged +1.2, +1.9, +0.1 and +2.4, and 9 M(acac)3's entropies of sublimation were 12 to 20% too high, which r²SCAN+rVV10's high enthalpies offset.", "Hypothetical packings were off by 24% in 25 enthalpies and 15% in 6 temperatures, in rev-vdW-DF2. The worst temperature, ZrBr4's, was off by -44%.", "A second DFT program, our DFT code, repeated 44 early crystals' static energies on the same structures. It differed by a mean 1.5% in r²SCAN+rVV10, but was always lower in rev-vdW-DF2: by 4 to 7% for compounds with carbon, and by up to 18% for halides.", "In small crystals, 680 eV (six tested) or finer grids (five) moved the static energies by 0.6% at most. Another 3 Å on the least vacuum and the mesh's least repeat (eleven) moved them by up to 0.3%, or 2% in SbI3. A larger cell for the vibrations moved six crystals' entropies by up to 1.6%, and their lowest optical modes by up to 7%, but in 39 whose first cell had forces of over 0.04 eV/Å it moved the entropy by up to 6%, and in 17 of those a low mode by 10 to 58%. ", "For a random 30 early molecules of over 35 atoms, a longer search of the gas's shapes, from another seed, gained at most 0.6 kJ/mol (0.3% of the static energy). "], "spin": {"net_unpaired_electrons": "0", "about": "No other spin of the crystal's own molecule was calculated."}, "sublimation": [{"change": "Zr(C5H4Me)2Cl2, crystal → Zr(C5H4Me)2Cl2, gas", "static_energy_kJ_per_mol": {"rev-vdW-DF2": 123.4, "r²SCAN-D4": 107.4, "r²SCAN+rVV10": 127.7, "PBE0-D4": 106.3, "range": "21.4 kJ/mol, 18% of their mean size"}, "enthalpy_at_298_K_kJ_per_mol": {"rev-vdW-DF2": 118.3, "r²SCAN-D4": 102.3, "r²SCAN+rVV10": 122.6, "PBE0-D4": 101.2, "range": "21.4 kJ/mol, 19% of their mean size"}, "entropy_at_298_K_and_1_bar_J_per_mol_K": 220, "zero_point_change_kJ_per_mol": -3.5}], "vapour_pressure_over_the_crystal": {"°C": [25, 100, 150, 200], "log10_Pa": {"r²SCAN-D4": [-1.4, 2.1, 3.8, 5.1], "r²SCAN+rVV10": [-5.0, -0.7, 1.3, 2.9], "PBE0-D4": [-1.3, 2.3, 3.9, 5.2]}, "K_at_which_it_is_133_Pa_(1_Torr)": {"rev-vdW-DF2": 432, "r²SCAN-D4": 373, "r²SCAN+rVV10": 448, "PBE0-D4": 369, "range": "79 K, 19% of their mean size"}}, "parts_of_the_first_static_energy_kJ_per_mol": {"parting_the_rigid_molecules_in_rev-vdW-DF2": 127.6, "their_relaxing_in_the_gas_in_rev-vdW-DF2": -4.3, "the_D4_term_of_r²SCAN-D4": 58.4, "the_D4_term_of_PBE0-D4": 101.0}, "in_rev-vdW-DF2": {"mean_bonds_Å": {"relaxed_crystal": {"Zr–Cl": 2.462, "Zr–C": 2.519}, "gas": {"Zr–Cl": 2.433, "Zr–C": 2.53}}, "crystal": {"density_g_per_cm3": 1.764, "short_contacts_between_molecules_Å": {"C···H": 2.67, "Cl···H": 2.79, "Cl···C": 3.54, "Zr···Cl": 4.13}, "lowest_optical_modes_at_Γ_cm-1": "25 28 29 39 39 40 43 43 47 49 50 54", "space_group": "Pnma", "hall_symbol": "-P 2ac 2n", "cell_Å_and_degrees": [12.167, 15.338, 6.464, 90.0, 90.0, 90.0], "fractional_sites": "Zr 0.5821 0.7500 0.8931; Cl 0.6332 0.7500 0.5255; Cl 0.7745 0.7500 0.0136; C 0.6806 0.5388 0.7511; C 0.4227 0.6492 0.9366; C 0.4849 0.6462 0.1235; C 0.4875 0.6109 0.7785; C 0.5869 0.6053 0.0788; C 0.5897 0.5836 0.8647; H 0.7611 0.5529 0.8213; H 0.6833 0.5597 0.5881; H 0.6683 0.4675 0.7540; H 0.3402 0.6757 0.9190; H 0.4585 0.6710 0.2732; H 0.4643 0.6050 0.6162; H 0.6535 0.5953 0.1886"}, "gas": {"Zr(C5H4Me)2Cl2": {"search": "The learned potential OrbMol-v2 relaxed 24 shaken starts, with any groups turned, and no other isomer tried. DFT relaxed the shape that it has in the crystal's start, and the potential's lowest. They ended within 0.3 kJ/mol. One ring was then turned halfway to its next atom and it was relaxed again, which gained under 0.3 kJ/mol, if anything.", "ligand_atoms_at_bonding_distance": "Zr has 10 C and 2 Cl", "dipole_D": 3.82, "symmetry_within_0.3_Å": {"symmetry_number": 2}, "lowest_modes_cm-1": "14i 35 101 107 107 118 138 140 142 165 169 272", "structure_Å": "Zr 0.098 0.028 -0.072; Cl -2.149 0.959 -0.021; Cl -0.156 -1.610 1.709; C -0.149 1.878 2.960; C -2.062 -2.503 -1.340; C 1.597 2.012 -0.370; C 2.369 1.017 0.300; C 0.646 -0.166 -2.508; C 1.418 -1.161 -1.838; C 0.587 2.448 0.523; C 1.825 0.852 1.598; C -0.717 -0.539 -2.409; C 0.521 -2.135 -1.335; C 0.711 1.726 1.745; C -0.809 -1.754 -1.673; H -0.207 0.935 3.522; H -1.171 2.177 2.686; H 0.262 2.650 3.632; H -1.951 -3.059 -0.399; H -2.915 -1.817 -1.235; H -2.303 -3.226 -2.137; H 1.769 2.390 -1.375; H 3.237 0.499 -0.101; H 1.034 0.707 -3.027; H 2.502 -1.184 -1.753; H -0.185 3.181 0.304; H 2.170 0.145 2.348; H -1.563 0.027 -2.793; H 0.793 -3.009 -0.749"}}}, "doubts": ["Some of these results are doubtful; see the notes after them."], "notes_on_the_results": {"doubts": ["Free Zr(C5H4Me)2Cl2 has 1 mode under 15 cm⁻¹ in size. Unless it's only a group's turning, such a mode swings too far in the harmonic model, and each may overstate the pressure two to four times."]}, "run_times": ["r²SCAN single point on a molecule, to choose its spin, in VASP (29 atoms): 43 s on 16 vCPUs (AMD EPYC).", "rev-vdW-DF2 relaxation of a crystal and its cell in VASP (116 atoms): 1,074 s on 16 vCPUs (AMD EPYC).", "rev-vdW-DF2 force constants of a crystal by finite differences in VASP, 4 runs (232 atoms): 1,951 to 2,526 s each on 32 vCPUs (AMD EPYC).", "phonons and free energies from the force constants, in Phonopy (116 atoms): 4 s on 4 vCPUs (AMD EPYC).", "single points on a crystal, up to r²SCAN+rVV10, in VASP (116 atoms): 502 s on 16 vCPUs (AMD EPYC).", "single points on a crystal, up to PBE0, in VASP (116 atoms): 4,830 s on 16 vCPUs (AMD EPYC).", "rev-vdW-DF2 single point on a molecule in its crystal's shape, in VASP (29 atoms): 82 s on 16 vCPUs (AMD EPYC).", "a search of a molecule's shapes, with the learned potential OrbMol-v2 (29 atoms): 124 s on 8 vCPUs (AMD EPYC).", "rev-vdW-DF2 relaxation of a molecule in VASP, 3 runs (29 atoms): 552 to 974 s each on 16 vCPUs (AMD EPYC, Intel Xeon).", "rev-vdW-DF2 force constants of a molecule by finite differences in VASP, 2 runs (29 atoms): 948 to 1,120 s each on 16 vCPUs (AMD EPYC).", "single points on a molecule, up to r²SCAN+rVV10, in VASP (29 atoms): 253 s on 16 vCPUs (AMD EPYC).", "single points on a molecule, up to PBE0, in VASP (29 atoms): 202 s on 16 vCPUs (AMD EPYC)."]}